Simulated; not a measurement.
{"material": "amorphous Si₉₅B₅ oxynitride with 17% N", "family": "silicate glasses and oxynitrides", "design": {"base": "Si", "second": "B", "second_percent": 5, "third": null, "third_percent": 0, "fourth": null, "fourth_percent": 0, "nitrogen": 17}, "nominal_atomic_percent": {"B": 1.77, "N": 10.97, "O": 53.57, "Si": 33.68}, "method": "One cell of this glass, which learned potentials quenched from the melt and DFT then relaxed. One cell's values scatter about the glass's. Springs kept the hot anions from pairing. So fast a quench leaves more disorder than a real glass has, and the composition may really crystallise or unmix. VASP then calculated the cells in r²SCAN+rVV10 at one k-point, without spin. A cell counts as relaxed if no force is over 0.15 eV/Å. A learned potential proposes how the ions follow a strain or a field, and directions in which it slides are pinned. That can leave one cell's modulus a fifth too high. The moduli are Voigt's averages, an upper bound. Neighbours are counted within 1.32 times the cation's usual distance to its three nearest anions, and their means are over the cations. The mean bond length averages each kind of bond's median. The formation energy is from the elements' crystals and molecules, whose runs had their own cutoff and k-meshes, with no correction. The electrons' responses are plain r²SCAN's. The spectrum is of independent electrons on a finer mesh, with the empty bands raised by HSE06's shift. Tauc's line is fitted where α is 30,000 to 200,000 per cm, and no gap is given where it ends well below the cells' lowest transitions. The index is at 633 nm, from ε∞ in a finite field, with that spectrum's dispersion.", "check_against_measurements": {"summary": "Against measurements on dense films and bulk glasses of oxides and oxynitrides, this method's mean error, and its root-mean-square error in a change, were: density 1% low and 5% (45 cases); Young's modulus 18% low and 21% (29 cases); index 1% high and 3% (34 cases); dielectric constant κ 3% low and 37% (76 cases); Tauc gap 13% low and 23% (31 cases, and 1 with no value). Over amorphous materials of all sorts, they were 1% high and 2% for 50 bond lengths, and 1% high and 13% for 53 coordination numbers. No formation energy or thermal conductivity was compared.", "properties": {"density": {"bar": "met", "least_change_taken_as_resolved": "12%"}, "Young's modulus": {"bar": "missed, with an error in a change of 21% (23% among films), against a bar of 11% and 64% for predicting no change", "least_change_taken_as_resolved": "26%"}, "refractive index": {"bar": "missed, with an error in a change of 4.1% among films, against a bar of 3.5% and 19% for predicting no change", "least_change_taken_as_resolved": "7%"}, "dielectric constant κ": {"bar": "missed, with an error in a change of 37% (45% among films), against a bar of 15% and 90% for predicting no change", "least_change_taken_as_resolved": "57%"}, "Tauc gap": {"bar": "missed, with an error in a change of 23%, against a bar of 9% and 39% for predicting no change", "least_change_taken_as_resolved": "26%"}, "mean bond length": {"bar": "missed, with an error in a change of 2.7% among films, against a bar of 2% and 22% for predicting no change", "least_change_taken_as_resolved": "4%"}, "mean coordination number": {"bar": "missed, with an error in a change of 13% (15% among films), against a bar of 10% and 69% for predicting no change", "least_change_taken_as_resolved": "17%"}}}, "atoms_in_the_cell": {"B": 3, "N": 11, "O": 54, "Si": 33}, "density_g_per_cm3": 2.447, "youngs_modulus_gpa": 103.506, "mean_coordination": 3.917, "mean_bond_length_angstrom": 1.636, "formation_energy_ev_per_atom": -2.492, "static_dielectric_constant": 4.8, "refractive_index": 1.584, "tauc_gap_ev": 5.593, "bulk_modulus_gpa": 71.252, "shear_modulus_gpa": 41.143, "electronic_dielectric_constant": 2.472, "hse06_gap_between_levels_at_gamma_ev": 4.855, "failures": [], "structure_from_the_learned_potential": {"cubic_cell_side_angstrom": 11.029, "positions_angstrom": {"B": [[1.167, 6.938, 0.803], [10.93, 5.546, 6.06], [9.549, 0.922, 5.051]], "N": [[3.868, 9.269, 7.619], [0.725, 8.17, 1.395], [0.398, 6.387, 10.643], [6.713, 8.471, 8.857], [4.427, 0.83, 6.727], [10.989, 0.719, 5.247], [9.755, 8.742, 10.497], [4.704, 8.447, 2.811], [3.304, 4.962, 5.739], [3.379, 4.29, 2.953], [3.586, 4.349, 10.994]], "O": [[7.539, 11.001, 2.124], [2.461, 6.49, 1.303], [6.777, 1.586, 7.935], [0.236, 10.373, 7.661], [0.058, 0.994, 9.773], [2.837, 6.815, 7.782], [5.404, 5.881, 9.39], [6.038, 4.245, 3.767], [1.567, 8.48, 9.398], [1.712, 2.807, 4.864], [2.726, 10.325, 2.588], [2.011, 2.463, 9.776], [7.672, 5.999, 8.195], [1.025, 1.897, 1.289], [4.883, 6.427, 0.921], [4.867, 0.037, 4.06], [8.588, 4.648, 4.106], [0.083, 5.411, 4.662], [2.422, 0.393, 8.35], [5.147, 10.715, 1.374], [2.917, 4.362, 8.345], [8.796, 9.812, 8.211], [10.431, 9.14, 5.863], [4.554, 2.438, 9.116], [7.229, 5.851, 2.184], [1.22, 4.523, 1.596], [9.081, 5.327, 0.426], [9.083, 0.909, 3.781], [8.088, 3.602, 7.078], [6.462, 1.951, 5.395], [3.14, 8.742, 0.655], [10.661, 3.554, 11.008], [9.754, 0.948, 1.039], [0.891, 5.422, 6.953], [5.202, 2.559, 1.88], [7.695, 3.246, 1.995], [1.064, 10.518, 0.523], [10.453, 7.77, 8.188], [0.795, 2.211, 7.391], [10.406, 3.421, 2.799], [9.624, 5.655, 6.476], [7.323, 6.98, 10.765], [9.806, 4.77, 8.937], [4.197, 2.528, 4.432], [6.729, 1.507, 0.13], [7.436, 10.116, 10.765], [9.943, 9.84, 2.298], [10.272, 3.162, 5.42], [5.315, 10.867, 9.151], [9.016, 7.572, 1.768], [6.252, 4.191, 0.071], [8.753, 1.141, 6.15], [2.136, 10.38, 5.871], [4.255, 8.198, 9.68]], "Si": [[2.983, 8.143, 8.628], [3.186, 10.707, 7.091], [2.538, 5.365, 7.124], [10.3, 5.029, 10.451], [5.238, 1.225, 8.268], [5.019, 1.216, 5.168], [1.936, 9.504, 1.411], [8.138, 6.462, 1.024], [0.521, 2.234, 5.792], [5.044, 5.252, 10.837], [3.285, 3.396, 9.549], [6.743, 6.803, 9.235], [4.398, 10.091, 2.762], [6.514, 2.861, 0.948], [6.62, 0.012, 0.801], [0.212, 0.834, 0.35], [4.811, 3.422, 3.159], [2.771, 4.822, 1.44], [2.894, 3.896, 4.631], [5.168, 9.264, 8.808], [0.067, 7.857, 9.695], [1.255, 1.442, 8.761], [0.519, 10.384, 6.025], [10.084, 8.639, 1.209], [10.125, 4.205, 4.182], [0.242, 3.286, 1.452], [8.792, 4.959, 7.672], [8.176, 9.247, 9.626], [7.437, 4.499, 3.019], [4.056, 7.698, 1.52], [10.118, 9.211, 7.503], [9.107, 0.192, 2.337], [7.55, 2.129, 6.622]]}}, "structure_relaxed_by_dft": {"cubic_cell_side_angstrom": 11.03, "positions_angstrom": {"B": [[1.165, 6.951, 0.801], [10.941, 5.542, 6.07], [9.564, 0.939, 5.047]], "N": [[3.865, 9.261, 7.636], [0.712, 8.176, 1.393], [0.419, 6.399, 10.633], [6.71, 8.468, 8.878], [4.435, 0.819, 6.734], [11.007, 0.728, 5.238], [9.758, 8.752, 10.494], [4.633, 8.424, 2.832], [3.296, 5.024, 5.711], [3.383, 4.273, 2.944], [3.585, 4.358, 10.982]], "O": [[7.532, 11.026, 2.133], [2.479, 6.501, 1.33], [6.786, 1.572, 7.935], [0.222, 10.388, 7.663], [0.05, 1.005, 9.763], [2.823, 6.8, 7.829], [5.405, 5.874, 9.385], [6.035, 4.232, 3.757], [1.567, 8.505, 9.395], [1.722, 2.827, 4.864], [2.704, 10.345, 2.577], [2.016, 2.459, 9.776], [7.659, 6.008, 8.16], [1.02, 1.895, 1.294], [4.883, 6.432, 0.92], [4.848, 0.032, 4.06], [8.589, 4.647, 4.102], [0.091, 5.415, 4.669], [2.422, 0.385, 8.351], [5.145, 10.69, 1.384], [2.946, 4.331, 8.313], [8.786, 9.804, 8.215], [10.424, 9.153, 5.856], [4.569, 2.426, 9.132], [7.223, 5.843, 2.176], [1.232, 4.536, 1.565], [9.149, 5.34, 0.5], [9.102, 0.944, 3.775], [8.1, 3.594, 7.078], [6.475, 1.931, 5.395], [3.12, 8.744, 0.649], [10.674, 3.549, 10.994], [9.74, 0.967, 1.022], [0.897, 5.405, 6.969], [5.206, 2.535, 1.881], [7.7, 3.236, 1.992], [1.047, 10.524, 0.509], [10.458, 7.778, 8.183], [0.811, 2.213, 7.385], [10.428, 3.441, 2.8], [9.634, 5.653, 6.483], [7.361, 6.934, 10.74], [9.775, 4.797, 8.959], [4.205, 2.53, 4.45], [6.724, 1.493, 0.12], [7.437, 10.1, 10.785], [9.943, 9.868, 2.29], [10.276, 3.16, 5.42], [5.32, 10.858, 9.162], [8.976, 7.617, 1.766], [6.25, 4.183, 0.072], [8.772, 1.137, 6.156], [2.132, 10.367, 5.88], [4.26, 8.19, 9.701]], "Si": [[2.985, 8.143, 8.645], [3.19, 10.696, 7.094], [2.547, 5.369, 7.125], [10.316, 5.037, 10.46], [5.247, 1.214, 8.277], [5.023, 1.208, 5.172], [1.917, 9.514, 1.404], [8.147, 6.461, 1.031], [0.533, 2.241, 5.788], [5.047, 5.256, 10.836], [3.294, 3.387, 9.543], [6.743, 6.794, 9.221], [4.375, 10.077, 2.768], [6.516, 2.847, 0.943], [6.614, 0.002, 0.807], [0.2, 0.845, 0.341], [4.81, 3.4, 3.158], [2.788, 4.818, 1.436], [2.894, 3.926, 4.632], [5.171, 9.255, 8.819], [0.07, 7.872, 9.693], [1.257, 1.438, 8.757], [0.515, 10.393, 6.022], [10.071, 8.657, 1.209], [10.129, 4.21, 4.186], [0.248, 3.295, 1.446], [8.785, 4.961, 7.67], [8.182, 9.243, 9.639], [7.436, 4.494, 3.016], [4.002, 7.672, 1.534], [10.11, 9.217, 7.496], [9.103, 0.221, 2.335], [7.562, 2.116, 6.625]]}}, "run_times": ["melt and quench on the learned potential PET-MAD-S 1.6 (with VASP's single points, to correct its pressure), 6 runs (96 to 104 atoms): 3,048 to 7,976 s each on 4 vCPUs (AMD EPYC).", "r²SCAN+rVV10 relaxation in VASP, 6 runs (96 to 104 atoms): 260 to 752 s each on 16 vCPUs (AMD EPYC).", "r²SCAN response to a field in VASP, 4 runs (96 to 101 atoms): 819 to 2,122 s each on 16 vCPUs (AMD EPYC, Intel Xeon).", "r²SCAN response to a field in VASP (again, by damped steps, as the Born charges had missed their sum rule), 2 runs (99 to 101 atoms): 866 to 2,193 s each on 16 vCPUs (AMD EPYC, Intel Xeon).", "r²SCAN+rVV10 force constants in VASP, 4 runs (96 to 101 atoms): 251 to 729 s each on 16 vCPUs (AMD EPYC).", "r²SCAN+rVV10 elastic constants in VASP, 6 runs (96 to 104 atoms): 626 to 1,250 s each on 16 vCPUs (AMD EPYC, Intel Xeon).", "HSE06 levels in VASP, 4 runs (96 to 101 atoms): 119 to 196 s each on 16 vCPUs (AMD EPYC, Intel Xeon).", "r²SCAN optical spectrum in VASP, 4 runs (96 to 101 atoms): 358 to 611 s each on 16 vCPUs (AMD EPYC, Intel Xeon)."]}